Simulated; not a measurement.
{"formula": "Hf4C2BiTe", "space_group": "P-6m2", "property": "optical response and colour of a metal", "method": {"name": "r²SCAN", "program": "dft", "known_error": "In our tests on 21 metals, its reflectance near 633 nm missed the measured one by 4 percentage points in the median, but by 19 to 28 in copper, TiN and AuAl₂, and in an earlier test by 38 in VN."}, "notes": ["The spectrum is that of independent particles, without local fields or spin–orbit coupling. The free electrons' damping isn't calculated, but taken as 0.1 eV. The transitions between bands are smeared by 0.1 eV, and their lifetimes, which would smooth peaks and dips, are left out.", "A reflectance is a flat surface's at normal incidence, and the colour is that of its mirror reflection in daylight. They and ε are means over polarisations. The film is free-standing and has that mean ε, and the sunlight is AM1.5G. The sphere is far smaller than the wavelength, and a value for a range is a mean over photon energy.", "The lowest plasmon is taken as the first energy at which ε₁ rises through zero with an ε₂ under 2, or under 5 if that zero is sharp. The strongest peak of energy loss can lie far higher. Over 8 eV ε₁ often grazes zero, so the plasmon can be many eV wide, and another zero could have counted. Its energy hasn't been tested against measurement."], "values": {"unscreened_plasma_energy_of_free_electrons_eV": 4.49, "least_unscreened_plasma_energy_over_polarisations_eV": 3.0, "polarisation_of_plasmon_and_onset": "across c", "lowest_plasmon_eV": 18.87, "interband_onset_eV": null, "reflectance_percent": {"450 nm": 41, "550 nm": 51, "633 nm": 55, "650 nm": 55}, "permittivity_at_633_nm": {"ε1": -1.0, "ε2": 16}, "interband_ε2": {"0.5 eV": 37, "0.75 eV": 44, "1 eV": 30, "1.25 eV": 25, "1.5 eV": 22, "2 eV": 16, "3 eV": 10, "5 eV": 13}, "plasmonic_quality_−ε1/ε2_at_633_nm": 0.06, "colour_CIELAB": {"L*": 77, "a*": 0, "b*": 11, "C*": 11}, "sunlight_absorbed_by_an_opaque_piece_percent": 44, "daylight_through_a_10_nm_film_percent": 32, "width_of_hyperbolic_range_eV": 0.0, "absorption_of_a_small_sphere_in_water_um2_per_um3": {"400 to 700 nm": 19, "700 to 1350 nm": 5.4}, "mean_interband_ε2_from_800_to_2500_nm": 32}, "structure": {"cell": {"a": 3.484, "c": 13.578}, "sites": [["Hf", "2g", 0, 0, 0.3428], ["Hf", "2h", "1/3", "2/3", 0.1722], ["C", "2i", "2/3", "1/3", 0.2565], ["Bi", "1a", 0, 0, 0], ["Te", "1d", "1/3", "2/3", 0.5]], "relaxed_in": "r²SCAN", "starting_structure": "a calculated one from the Open Quantum Materials Database"}, "ground_state": {"method": "r²SCAN", "program": "dft", "energy_above_hull_meV_per_atom": 33, "magnetic_order": "none"}, "notes_on_the_results": {"notes": ["The free electrons' plasma energy is 4.49 eV (5.1 across c and 3.0 along c). The plasmon is given for light polarised across c, where the crystal conducts best. That polarisation's ε₁ first rises through zero at 2.83 eV, but with an ε₂ of 8.1 that is too damped to count as a plasmon. The lowest zero that is sharp, or has little loss, is the plasmon at 18.87 eV.", "Up to 8 eV, the mean ε₂ of the transitions between bands has local peaks of 44 at 0.8 eV and 15 at 4.8 eV. For light polarised across c, the ε₂ of the transitions between bands is already over 1 at 0.3 eV, the lowest energy that is looked at, so no onset is given. A clear window, in which it stays under 1 just above the plasmon, is looked for only where the plasmon lies under 5 eV.", "At 633 nm, by axis, ε is −6.1 + 16i across c and 9.2 + 17i along c. Depending on the polarisation, it reflects 59% across c and 46% along c, a contrast of 13 points.", "The absorption of a small sphere of it in water has no strong, clear peak between 0.5 and 5 eV, but rises to 40 μm² per μm³ by 5 eV. The sphere's plasmon needs ε₁ near −3.5 and a small ε₂.", "From 0.66 eV to 2.83 eV, ε₁ is negative for one polarisation and positive for another, and that is the widest of several such stretches. But to count as hyperbolic it has to be larger in size than ε₂ in both, and no such range is 0.05 eV wide. Within that stretch it comes nearest at 1.76 eV, where ε is −8.1 + 19i across c and 8.4 + 15i along c."]}, "run_times": {"this_property": ["r²SCAN single point with independent-particle optics (8 atoms, 588 k-points, 136 bands, k·p interpolation between the k-points): 97 s on 4 vCPUs (AMD EPYC)."]}}